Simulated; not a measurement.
{"formula": "Mn3O2F6", "space_group": "P-1", "property": "band gap", "method": {"name": "HSE06, without phonons or spin–orbit coupling", "program": "dft", "known_error": "In our tests on 44 magnetic insulators of 3d metals, HSE06 missed the measured gap, mostly an edge of absorption, by 0.7 eV on average, and was usually too wide."}, "notes": ["The least direct gap is taken within one spin.", "HSE06's band edges were sought on its k-mesh, at points where the ground state's bands lie at or near their edges, and where its own levels pointed to a narrower gap. So a place that symmetry doesn't fix is usually taken from those bands, and is only rough.", "HSE06 can hold up moments and open a false gap in a compound that is really a metal, as many with one d electron or a mixed valence are.", "Coordinates of k are in the reciprocal axes of the conventional cell.", "The remaining notes are on the crystal's structure and ground state.", "r²SCAN+U can choose the wrong magnetic order, or give one to a crystal that really has none."], "caution": "The crystal's structure or ground state is in some doubt; see the notes after the results.", "structure": {"cell": {"a": 4.717, "b": 5.41, "c": 9.826, "alpha": 94.87, "beta": 91.21, "gamma": 91.18}, "sites": [["Mn", "1a", 0, 0, 0], ["Mn", "1f", 0.5, 0, 0.5], ["Mn", "2i", 0.0236, 0.2482, 0.7451], ["Mn", "2i", 0.474, 0.2318, 0.2443], ["O", "2i", 0.1754, 0.0239, 0.1762], ["O", "2i", 0.3429, 0.0216, 0.6763], ["F", "2i", 0.1548, 0.7942, 0.421], ["F", "2i", 0.1776, 0.2864, 0.9223], ["F", "2i", 0.2343, 0.5354, 0.6903], ["F", "2i", 0.2789, 0.5052, 0.1883], ["F", "2i", 0.3143, 0.2802, 0.4161], ["F", "2i", 0.3411, 0.8088, 0.9167]], "relaxed_in": "r²SCAN+U (U = 1.7 eV on Mn)", "starting_structure": "a calculated one from the Materials Project"}, "values": {"band_gap_eV": 1.26, "gap_type": "indirect", "valence_top_at": "zone-boundary point k = (0.5, 0, −0.5)", "conduction_bottom_at": "zone-boundary point k = (0.5, −0.5, 0.5)", "least_direct_gap_eV": 1.64, "least_direct_gap_at": "near k = (0.36, −0.33, 0.4)", "sizes_of_the_largest_moments_within_atomic_spheres_μB": {"Mn": 3.4}}, "ground_state": {"method": "r²SCAN+U", "program": "dft", "energy_above_hull_meV_per_atom": 64, "band_gap_eV": 0.0, "magnetic_order": "ferromagnetic", "kind_of_order_is_decided_in_this_method": false}, "notes_on_the_results": {"notes": ["Both edges belong to the majority spin.", "The structure was relaxed as a metal's, since r²SCAN+U leaves it no gap.", "The remaining notes are on the crystal's structure and ground state.", "The magnetic order is undecided, since the lowest states are too close to rank with confidence.", "The crystal comes out as a metal with its U, which suits insulators: a U favours moments, and an order of charges or orbitals that would open a gap can be missed."]}, "run_times": {"this_property": ["HSE06 single point with band energies, 2 runs (22 atoms, 64 k-points, spin-polarised): 98 s (bands at 3 k-points) and 1.8 min (bands at 14 k-points) on 16 vCPUs (AMD EPYC)."]}}